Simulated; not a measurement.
{"formula": "C15H13ClO5", "space_group": "P-1", "property": "electric field gradients and quadrupole couplings", "method": {"name": "r²SCAN+rVV10", "program": "dft", "known_error": "In our tests on 74 crystals, 83 quadrupole couplings of various elements lay typically 10% from the measured ones, and within 25% four times in five, though small ones can be far off."}, "notes": ["The gradients are for atoms at rest. Vzz is the tensor's principal value of largest size. A coupling is the size of eQVzz/h, for the isotope's tabulated quadrupole moment Q (Stone, IAEA, INDC(NDS)-0833, 2021). A site's number counts its element's sites in the structure's order.", "Our tests had no ²H. Where water or a CH₃, NH₃ or NH₄ group turns, a measured coupling is an average, and can be far smaller.", "The remaining notes are on the crystal's structure and ground state.", "In a crystal of molecules, the gap in r²SCAN+rVV10 was typically 35 to 45% narrower than by G₀W₀ in our tests."], "caution": "Some of these results are doubtful; see the notes after them.", "values": {"sites": {"C1": {"Vzz_1e21_V_per_m2": 0.68, "asymmetry": 0.3}, "C2": {"Vzz_1e21_V_per_m2": 2.85, "asymmetry": 0.14}, "C3": {"Vzz_1e21_V_per_m2": 3.27, "asymmetry": 0.26}, "C4": {"Vzz_1e21_V_per_m2": 2.83, "asymmetry": 0.23}, "C5": {"Vzz_1e21_V_per_m2": 5.13, "asymmetry": 0.01}, "C6": {"Vzz_1e21_V_per_m2": 2.74, "asymmetry": 0.1}, "C7": {"Vzz_1e21_V_per_m2": -1.83, "asymmetry": 0.99}, "C8": {"Vzz_1e21_V_per_m2": 2.82, "asymmetry": 0.21}, "C9": {"Vzz_1e21_V_per_m2": -2.98, "asymmetry": 0.96}, "C10": {"Vzz_1e21_V_per_m2": 2.83, "asymmetry": 0.35}, "C11": {"Vzz_1e21_V_per_m2": 3.05, "asymmetry": 0.52}, "C12": {"Vzz_1e21_V_per_m2": -2.72, "asymmetry": 0.99}, "C13": {"Vzz_1e21_V_per_m2": 1.23, "asymmetry": 0.52}, "C14": {"Vzz_1e21_V_per_m2": 2.94, "asymmetry": 0.97}, "C15": {"Vzz_1e21_V_per_m2": 5.1, "asymmetry": 0.18}, "H1": {"Vzz_1e21_V_per_m2": 2.84, "asymmetry": 0.03, "isotope": "2H", "quadrupole_coupling_size_MHz": 0.197, "highest_NQR_line_MHz": 0.149}, "H2": {"Vzz_1e21_V_per_m2": 2.81, "asymmetry": 0.03, "isotope": "2H", "quadrupole_coupling_size_MHz": 0.194, "highest_NQR_line_MHz": 0.148}, "H3": {"Vzz_1e21_V_per_m2": 2.8, "asymmetry": 0.07, "isotope": "2H", "quadrupole_coupling_size_MHz": 0.193, "highest_NQR_line_MHz": 0.148}, "H4": {"Vzz_1e21_V_per_m2": 2.86, "asymmetry": 0.06, "isotope": "2H", "quadrupole_coupling_size_MHz": 0.198, "highest_NQR_line_MHz": 0.152}, "H5": {"Vzz_1e21_V_per_m2": 2.9, "asymmetry": 0.06, "isotope": "2H", "quadrupole_coupling_size_MHz": 0.201, "highest_NQR_line_MHz": 0.154}, "H6": {"Vzz_1e21_V_per_m2": 2.8, "asymmetry": 0.08, "isotope": "2H", "quadrupole_coupling_size_MHz": 0.194, "highest_NQR_line_MHz": 0.149}, "H7": {"Vzz_1e21_V_per_m2": 2.77, "asymmetry": 0.07, "isotope": "2H", "quadrupole_coupling_size_MHz": 0.192, "highest_NQR_line_MHz": 0.147}, "H8": {"Vzz_1e21_V_per_m2": 2.73, "asymmetry": 0.1, "isotope": "2H", "quadrupole_coupling_size_MHz": 0.188, "highest_NQR_line_MHz": 0.146}, "H9": {"Vzz_1e21_V_per_m2": 2.74, "asymmetry": 0.02, "isotope": "2H", "quadrupole_coupling_size_MHz": 0.189, "highest_NQR_line_MHz": 0.143}, "H10": {"Vzz_1e21_V_per_m2": 2.91, "asymmetry": 0.08, "isotope": "2H", "quadrupole_coupling_size_MHz": 0.201, "highest_NQR_line_MHz": 0.155}, "H11": {"Vzz_1e21_V_per_m2": 2.77, "asymmetry": 0.07, "isotope": "2H", "quadrupole_coupling_size_MHz": 0.191, "highest_NQR_line_MHz": 0.147}, "H12": {"Vzz_1e21_V_per_m2": 2.71, "asymmetry": 0.1, "isotope": "2H", "quadrupole_coupling_size_MHz": 0.187, "highest_NQR_line_MHz": 0.145}, "H13": {"Vzz_1e21_V_per_m2": 2.66, "asymmetry": 0.1, "isotope": "2H", "quadrupole_coupling_size_MHz": 0.184, "highest_NQR_line_MHz": 0.142}, "O1": {"Vzz_1e21_V_per_m2": 15.1, "asymmetry": 0.35, "isotope": "17O", "quadrupole_coupling_size_MHz": 9.38, "highest_NQR_line_MHz": 2.75}, "O2": {"Vzz_1e21_V_per_m2": 14.0, "asymmetry": 0.14, "isotope": "17O", "quadrupole_coupling_size_MHz": 8.66, "highest_NQR_line_MHz": 2.59}, "O3": {"Vzz_1e21_V_per_m2": -14.5, "asymmetry": 0.09, "isotope": "17O", "quadrupole_coupling_size_MHz": 8.97, "highest_NQR_line_MHz": 2.69}, "O4": {"Vzz_1e21_V_per_m2": 15.7, "asymmetry": 0.41, "isotope": "17O", "quadrupole_coupling_size_MHz": 9.72, "highest_NQR_line_MHz": 2.83}, "O5": {"Vzz_1e21_V_per_m2": -15.2, "asymmetry": 0.06, "isotope": "17O", "quadrupole_coupling_size_MHz": 9.44, "highest_NQR_line_MHz": 2.83}, "Cl": {"Vzz_1e21_V_per_m2": 37.2, "asymmetry": 0.11, "Vzz_axis": "towards a neighbouring C", "isotope": "35Cl", "quadrupole_coupling_size_MHz": 73.5, "highest_NQR_line_MHz": 36.8}}}, "structure": {"cell": {"a": 6.831, "b": 8.988, "c": 10.893, "alpha": 99.4, "beta": 93.83, "gamma": 94.55}, "sites": [["C", "2i", 0.156, 0.3571, 0.4052], ["C", "2i", 0.1711, 0.268, 0.1748], ["C", "2i", 0.1836, 0.2374, 0.2965], ["C", "2i", 0.2004, 0.1593, 0.074], ["C", "2i", 0.2038, 0.2906, 0.7514], ["C", "2i", 0.2264, 0.0927, 0.3141], ["C", "2i", 0.2436, 0.0138, 0.0917], ["C", "2i", 0.2572, 0.9828, 0.2139], ["C", "2i", 0.2708, 0.9009, 0.985], ["C", "2i", 0.291, 0.7474, 0.9648], ["C", "2i", 0.2989, 0.8294, 0.7835], ["C", "2i", 0.2986, 0.8632, 0.6571], ["C", "2i", 0.3097, 0.7009, 0.8356], ["C", "2i", 0.3314, 0.5445, 0.7733], ["C", "2i", 0.3285, 0.7677, 0.4475], ["H", "2i", 0.066, 0.3115, 0.4719], ["H", "2i", 0.0849, 0.451, 0.375], ["H", "2i", 0.0731, 0.2289, 0.7762], ["H", "2i", 0.1353, 0.3791, 0.1591], ["H", "2i", 0.1884, 0.1861, 0.9806], ["H", "2i", 0.2103, 0.2746, 0.6508], ["H", "2i", 0.2367, 0.066, 0.4079], ["H", "2i", 0.1864, 0.8026, 0.4166], ["H", "2i", 0.2985, 0.4027, 0.4543], ["H", "2i", 0.2948, 0.8728, 0.2305], ["H", "2i", 0.3364, 0.2531, 0.7932], ["H", "2i", 0.3587, 0.6611, 0.3928], ["H", "2i", 0.4445, 0.8563, 0.4413], ["O", "2i", 0.188, 0.4482, 0.8008], ["O", "2i", 0.2739, 0.9487, 0.873], ["O", "2i", 0.2761, 0.9876, 0.6311], ["O", "2i", 0.3251, 0.7411, 0.5741], ["O", "2i", 0.4621, 0.5077, 0.7087], ["Cl", "2i", 0.2953, 0.6297, 0.0731]], "relaxed_in": "r²SCAN+rVV10", "starting_structure": "a measured one from the Crystallography Open Database"}, "ground_state": {"method": "r²SCAN+rVV10", "program": "dft", "energy_above_hull_meV_per_atom": 255, "magnetic_order": "none"}, "notes_on_the_results": {"notes": ["By Löwdin's projections, Cl's p orbital along the axis of Vzz holds 1.24 electrons, and the two across it 1.93 each on average. These counts move charge from anions to cations, so they compare only between sites with like neighbours, and to about 0.03 electron. In our tests such counts followed large changes of a gradient, but not always those of about 10%.", "Where the asymmetry is near 1, Vzz's sign and axis say little.", "The remaining notes are on the crystal's structure and ground state.", "Its volume ends 10% smaller than in the measured structure from which it began. The calculation leaves out thermal and zero-point expansion."]}, "run_times": {"this_property": ["r²SCAN+rVV10 single point with electric field gradients (68 atoms, 72 k-points): 70 s on 16 vCPUs (Intel Xeon).", "r²SCAN+rVV10 single point (68 atoms, 72 k-points): 2.1 min on 16 vCPUs (Intel Xeon).", "Together these used 52 vCPU-minutes."]}}